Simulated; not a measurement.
{"formula": "YSc2Al3", "space_group": "P4/mmm", "property": "optical response and colour of a metal", "method": {"name": "r²SCAN", "program": "dft", "known_error": "In our tests on 21 metals, its reflectance near 633 nm missed the measured one by 4 percentage points in the median, but by 19 to 28 in copper, TiN and AuAl₂, and in an earlier test by 38 in VN."}, "notes": ["The spectrum is that of independent particles, without local fields or spin–orbit coupling. The free electrons' damping isn't calculated, but taken as 0.1 eV. The transitions between bands are smeared by 0.1 eV, and their lifetimes, which would smooth peaks and dips, are left out.", "A reflectance is a flat surface's at normal incidence, and the colour is that of its mirror reflection in daylight. They and ε are means over polarisations. The film is free-standing and has that mean ε, and the sunlight is AM1.5G. The sphere is far smaller than the wavelength, and a value for a range is a mean over photon energy.", "The lowest plasmon is taken as the first energy at which ε₁ rises through zero with an ε₂ under 2, or under 5 if that zero is sharp. The strongest peak of energy loss can lie far higher. Over 8 eV ε₁ often grazes zero, so the plasmon can be many eV wide, and another zero could have counted. Its energy hasn't been tested against measurement."], "values": {"unscreened_plasma_energy_of_free_electrons_eV": 3.41, "least_unscreened_plasma_energy_over_polarisations_eV": 2.97, "polarisation_of_plasmon_and_onset": "across c", "lowest_plasmon_eV": 14.22, "interband_onset_eV": null, "reflectance_percent": {"450 nm": 54, "550 nm": 61, "633 nm": 60, "650 nm": 61}, "permittivity_at_633_nm": {"ε1": -0.73, "ε2": 30}, "interband_ε2": {"0.5 eV": 12, "0.75 eV": 16, "1 eV": 23, "1.25 eV": 29, "1.5 eV": 34, "2 eV": 29, "3 eV": 16, "5 eV": 5.3}, "plasmonic_quality_−ε1/ε2_at_633_nm": 0.02, "colour_CIELAB": {"L*": 82, "a*": -2, "b*": 5, "C*": 5}, "sunlight_absorbed_by_an_opaque_piece_percent": 43, "daylight_through_a_10_nm_film_percent": 17, "width_of_hyperbolic_range_eV": 0.0, "absorption_of_a_small_sphere_in_water_um2_per_um3": {"400 to 700 nm": 13, "700 to 1350 nm": 3.3}, "mean_interband_ε2_from_800_to_2500_nm": 24}, "structure": {"cell": {"a": 3.453, "c": 10.332}, "sites": [["Y", "1a", 0, 0, 0], ["Sc", "2g", 0, 0, 0.342], ["Al", "1d", 0.5, 0.5, 0.5], ["Al", "2h", 0.5, 0.5, 0.1874]], "relaxed_in": "r²SCAN", "starting_structure": "a calculated one from the Alexandria database"}, "ground_state": {"method": "r²SCAN", "program": "dft", "energy_above_hull_meV_per_atom": 27, "magnetic_order": "none"}, "notes_on_the_results": {"notes": ["The free electrons' plasma energy is 3.41 eV (3.6 across c and 3.0 along c). The plasmon is given for light polarised across c, where the crystal conducts best. That polarisation's ε₁ first rises through zero at 0.61 eV, but with an ε₂ of 14 that is too damped to count as a plasmon. The lowest zero that is sharp, or has little loss, is the plasmon at 14.22 eV.", "Up to 8 eV, the mean ε₂ of the transitions between bands has local peaks of 35 at 1.6 eV and 9.0 at 6.3 eV. For light polarised across c, the ε₂ of the transitions between bands is already over 1 at 0.3 eV, the lowest energy that is looked at, so no onset is given. A clear window, in which it stays under 1 just above the plasmon, is looked for only where the plasmon lies under 5 eV.", "Between 0.5 and 5 eV, a small sphere of it in water absorbs with its most prominent peak at 4.79 eV, where its cross-section for each volume is 91 μm² per μm³ and ε is −2.1 + 4.8i for the polarisation that absorbs most. The sphere's plasmon needs ε₁ near −3.5 and a small ε₂.", "From 5.30 eV to 6.08 eV, ε₁ is negative for one polarisation and positive for another, and that is the widest of several such stretches. But to count as hyperbolic it has to be larger in size than ε₂ in both, and no such range is 0.05 eV wide. Within that stretch it comes nearest at 5.76 eV, where ε is −0.58 + 7.0i across c and 0.55 + 6.2i along c."]}, "run_times": {"this_property": ["r²SCAN single point with independent-particle optics (6 atoms, 486 k-points, 75 bands, k·p interpolation between the k-points): 33 s on 4 vCPUs (AMD EPYC)."]}}